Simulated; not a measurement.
{"formula": "Zn2Fe2OTe3", "space_group": "P-4m2", "property": "electronic permittivity and Born charges", "method": {"name": "HSE06 perturbation theory, with the ions held, on the structure from r²SCAN, in its magnetic order and averaged over that order's domains", "program": "dft", "known_error": "In our tests of HSE06 on 15 magnetic insulators, beside four in which it gave no value or didn't finish, the electronic permittivity was typically 6% from the measured one, and no crystal's mean error was much over 10%, except in two compounds of Eu, whose values were 20 and 51% too high."}, "notes": ["The indices and the reflectance, at normal incidence, hold well below the gap and above the vibrations, and the polarisability is by Clausius and Mossotti's relation. A single permittivity is a mean over directions, and the single index and the reflectance follow from the mean electronic permittivity. The principal indices are listed lowest first, and the birefringence is their spread.", "Tensors have x along a and y in the plane of a and b, and a Born tensor is that of the atom at its site's listed position, with a row for each direction of the field. An element's sites are numbered in the structure's order.", "The structure's stability wasn't tested in HSE06.", "The values leave out spin–orbit coupling.", "The remaining notes are on the crystal's structure and ground state.", "r²SCAN can choose the wrong magnetic order, or give one to a crystal that really has none."], "caution": "Some of these results are doubtful; see the notes after them.", "values": {"electronic_permittivity": 7.93, "refractive_index": 2.82, "principal_refractive_indices": [2.812, 2.819, 2.819], "birefringence": 0.007, "reflectance_below_the_gap": 0.227, "electronic_polarisability_Å3_per_formula_unit": 30.5, "electronic_permittivity_tensor": [[7.95, 0, 0], [0, 7.95, 0], [0, 0, 7.91]], "born_charges_e": [{"site": "Zn", "mean": 2.44, "tensor": [[2.26, 0, 0], [0, 2.35, 0], [0, 0, 2.71]]}, {"site": "Fe", "mean": 1.67, "tensor": [[1.79, 0, 0], [0, 1.65, 0], [0, 0, 1.57]]}, {"site": "O", "mean": -2.97, "tensor": [[-3.16, 0, 0], [0, -3.16, 0], [0, 0, -2.6]]}, {"site": "Te1", "mean": -1.68, "tensor": [[-1.7, 0, 0], [0, -1.7, 0], [0, 0, -1.64]]}, {"site": "Te2", "mean": -1.79, "tensor": [[-1.51, 0, 0], [0, -1.69, 0], [0, 0, -2.16]]}]}, "structure": {"cell": {"a": 3.979, "c": 11.568}, "sites": [["Zn", "2g", 0, 0.5, 0.064], ["Fe", "2g", 0, 0.5, 0.6454], ["O", "1a", 0, 0, 0], ["Te", "1d", 0, 0, 0.5], ["Te", "2f", 0.5, 0.5, 0.21]], "relaxed_in": "r²SCAN", "starting_structure": "a calculated one, made by putting other elements into a structure from the Materials Project or the Crystallography Open Database and relaxing it with the learned potential PET-OMat"}, "ground_state": {"method": "r²SCAN", "program": "dft", "energy_above_hull_meV_per_atom": 330, "magnetic_order": "antiferromagnetic"}, "notes_on_the_results": {"notes": ["Those differ slightly, which adds to the error of any difference between the runs, and can by itself fail a check.", "The field's first k-mesh was too coarse, so HSE06's response is from a finer one.", "Where the gap without exact exchange is narrow or closed, as it is here, HSE06's electronic permittivity can be far off.", "The remaining notes are on the crystal's structure and ground state.", "Without a U, the gap in r²SCAN of a compound with moments on an open d shell can be several times too narrow."]}, "run_times": {"this_property": ["HSE06 single point (16 atoms, 24 k-points, spin-polarised): 68 s on 16 vCPUs (Intel Xeon).", "HSE06 DFPT permittivity and Born charges with their ground state (16 atoms, 24 k-points, spin-polarised): 77 min on 32 vCPUs (Intel Xeon).", "PBEsol+U single point, 5 runs (16 atoms, spin-polarised): from 14 s (18 k-points, light settings) to 54 s (100 k-points) on 4 vCPUs, summing to 2.3 min.", "PBEsol+U search for the lowest filling of the orbitals, 2 runs (16 atoms, 8 k-points, spin-polarised, light settings): 21 to 58 s each on 4 vCPUs.", "PBEsol+U single point with band energies, 2 runs (16 atoms, 100 k-points, spin-polarised): 31 s (bands at 20 k-points) and 57 s (bands at 95 k-points) on 16 vCPUs (Intel Xeon).", "PBEsol+U single point with band energies, 4 runs (16 atoms, 100 k-points, bands at 7 k-points, spin-polarised): 31 to 56 s each on 4 vCPUs (Intel Xeon), summing to 2.7 min.", "HSE06 DFPT permittivity and Born charges with their ground state (16 atoms, 108 k-points, further k-points of its own for the field's response, spin-polarised): 29 min on 32 vCPUs (AMD EPYC).", "Together these used 58 vCPU-hours."]}}